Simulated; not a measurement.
{"formula": "Ta4C3", "space_group": "R3m", "property": "relaxed structure and formation energy", "method": {"name": "r²SCAN", "program": "dft", "known_error": "On alloys and other crystals with few anions or none in our tests, it missed measured formation enthalpies by 0.05 eV per atom and volumes by 1.5% on average. Its competing phases and elements may have used one too. Put on one zero, their energies agreed within 0.13 meV per atom in nine of ten, but about one magnetic run in fifty ended in another state."}, "notes": ["A learned potential took the relaxation's first steps, and DFT finished it. No distortion of lower symmetry was looked for, except any that an order of spins or orbitals brings, so the crystal may be unstable against one.", "The values with spin–orbit coupling rest on a further run, with no atom moved. All the others leave it out.", "The hull is built from a list of measured and predicted phases of these elements, in the same method. Most of those were relaxed by a learned potential and then loosely by DFT, which in a few left the potential's cell as it was.", "In our tests the cohesive energies of 22 transition metals missed by 0.4 eV per atom on average, and a compound carries its elements' errors in proportion.", "The states at the Fermi level are averaged over about 0.1 eV.", "A label such as Ta1 counts that element's sites, in the structure's order.", "The formation energy is relative to bcc Ta and graphite.", "The relaxed crystal is itself among the listed phases, one from the Materials Project."], "values": {"formation_energy_eV_per_atom": -0.657, "energy_above_hull_meV_per_atom": 59, "cohesive_energy_eV_per_atom": 8.47, "band_gap_eV": 0.0, "states_at_fermi_level_per_eV_per_atom": 0.19, "unenhanced_sommerfeld_coefficient_mJ_per_K2_per_mol_of_atoms": 0.44, "density_g_per_cm3": 14.67, "volume_Å3_per_atom": 12.29, "magnetic_order": "none", "formation_energy_with_spin_orbit_eV_per_atom": -0.659, "band_gap_with_spin_orbit_eV": 0.0, "states_at_fermi_level_with_spin_orbit_per_eV_per_atom": 0.18, "dimensions_of_bonding": 3, "is_polar": true, "nearest_neighbours_Å": {"Ta–C": 2.14}, "neighbours": {"Ta1": "3 C at 2.19 Å and 12 Ta (3 at 3.08, 3 at 3.09 and 6 at 3.12 Å)", "Ta2": "6 C at 2.26 Å and 12 Ta (3 at 3.10, 6 at 3.12 and 3 at 3.23 Å) [TaC₆ trigonal prism]", "Ta3": "3 C at 2.14 Å and 12 Ta (3 at 3.08, 3 at 3.10 and 6 at 3.12 Å)", "Ta4": "6 C (3 at 2.20 and 3 at 2.23 Å) and 12 Ta (3 at 3.09, 6 at 3.12 and 3 at 3.23 Å) [TaC₆ octahedron]", "C1 and C2": "6 Ta at 2.14 to 2.26 Å", "C3": "6 Ta (3 at 2.23 and 3 at 2.26 Å)"}, "lowest_mixture_of_other_formulas": [{"formula": "Ta6C5", "space_group": "P3_112", "share_of_atoms": 0.786, "formation_energy_eV_per_atom": -0.718, "structure_is_by_analogy": true}, {"formula": "Ta2C", "space_group": "P-3m1", "share_of_atoms": 0.214, "formation_energy_eV_per_atom": -0.698, "structure_is_from": "the Materials Project"}], "energy_above_that_mixture_meV_per_atom": 57}, "structure": {"cell": {"a": 3.119, "c": 30.643}, "sites": [["Ta", "3a", 0, 0, 0], ["Ta", "3a", 0, 0, 0.1637], ["Ta", "3a", 0, 0, 0.4147], ["Ta", "3a", 0, 0, 0.5847], ["C", "3a", 0, 0, 0.2926], ["C", "3a", 0, 0, 0.786], ["C", "3a", 0, 0, 0.875]], "relaxed_in": "r²SCAN", "before_relaxation": {"source": "a calculated one from the Materials Project", "space_group": "R3m", "cell": {"a": 3.121, "c": 30.682}, "sites": [["Ta", "3a", 0, 0, 0], ["Ta", "3a", 0, 0, 0.1636], ["Ta", "3a", 0, 0, 0.4146], ["Ta", "3a", 0, 0, 0.5846], ["C", "3a", 0, 0, 0.2925], ["C", "3a", 0, 0, 0.7859], ["C", "3a", 0, 0, 0.8749]]}}, "notes_on_the_results": {"notes": ["Through their 3 C, Ta1 and Ta3 each share edges with 3 Ta, and corners with 9 Ta (Ta–C–Ta 91 to 180°). Through their 6 C, Ta2 and Ta4 each share edges with 12 Ta, and corners with 6 Ta (Ta–C–Ta 176 to 180°).", "The crystal lies 59 meV per atom above another structure of this formula, one from our own calculations in space group R-3m. That structure has a formation energy of −0.715 eV per atom and 12.3 Å³ per atom, and is listed with 7 atoms in its primitive cell. On its own mesh of k-points, that structure's gap is zero in r²SCAN.", "No lower state came from starting with parallel spins.", "It has no gap, as the valence and conduction bands overlap, by at least 0.32 eV.", "With spin–orbit coupling it has no gap, as the valence and conduction bands overlap by at least 0.41 eV. Without it there is none, as they overlap by at least 0.32 eV. The two overlaps come from different k-points, so a change in them needn't all be the coupling's."]}, "run_times": {"relaxation_and_ground_state": ["r²SCAN single point, 5 runs (7 atoms): from 6 s (121 k-points, spin-polarised) to 13 s (1,024 k-points) on 4 vCPUs (AMD EPYC), summing to 44 s.", "r²SCAN relaxation (7 atoms, 432 k-points, 5 steps): 11 s on 4 vCPUs (AMD EPYC).", "r²SCAN relaxation (7 atoms, 1,024 k-points, 3 steps): 10 s on 16 vCPUs (AMD EPYC).", "r²SCAN single point with band energies, 2 runs (7 atoms, 675 k-points): 9 s (bands at 29 k-points) and 22 s (bands at 276 k-points) on 4 vCPUs (AMD EPYC).", "r²SCAN single point with band energies (7 atoms, 675 k-points, bands at 1,076 k-points): 10 s on 16 vCPUs (AMD EPYC).", "r²SCAN single point with density of states (7 atoms, 256 k-points, 2,048-point k-mesh for the density of states): 14 s on 4 vCPUs (AMD EPYC).", "r²SCAN+SOC single point with density of states (7 atoms, 256 k-points, 2,048-point k-mesh for the density of states): 15 s on 16 vCPUs (AMD EPYC).", "r²SCAN+SOC single point with band energies (7 atoms, 256 k-points, bands at 12 k-points): 17 s on 4 vCPUs (AMD EPYC).", "Together these used 17 vCPU-minutes."]}}